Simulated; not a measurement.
{"formula": "C8H5ClO3", "space_group": "P2_1/c", "property": "electric field gradients and quadrupole couplings", "method": {"name": "r²SCAN+rVV10", "program": "dft", "known_error": "In our tests on 74 crystals, 83 quadrupole couplings of various elements lay typically 10% from the measured ones, and within 25% four times in five, though small ones can be far off."}, "notes": ["The gradients are for atoms at rest. Vzz is the tensor's principal value of largest size. A coupling is the size of eQVzz/h, for the isotope's tabulated quadrupole moment Q (Stone, IAEA, INDC(NDS)-0833, 2021). A site's number counts its element's sites in the structure's order.", "Our tests had no ²H. Where water or a CH₃, NH₃ or NH₄ group turns, a measured coupling is an average, and can be far smaller.", "The remaining notes are on the crystal's structure and ground state.", "In a crystal of molecules, the gap in r²SCAN+rVV10 was typically 35 to 45% narrower than by G₀W₀ in our tests."], "structure": {"cell": {"a": 7.425, "b": 3.757, "c": 25.222, "beta": 99.57}, "sites": [["C", "4e", 0.0264, 0.1033, 0.3754], ["C", "4e", 0.0409, 0.6987, 0.0781], ["C", "4e", 0.0842, 0.0954, 0.6646], ["C", "4e", 0.2085, 0.2193, 0.3675], ["C", "4e", 0.2153, 0.5994, 0.071], ["C", "4e", 0.2638, 0.188, 0.6577], ["C", "4e", 0.3272, 0.0925, 0.6104], ["C", "4e", 0.3796, 0.113, 0.1993], ["H", "4e", 0.0464, 0.1459, 0.952], ["H", "4e", 0.117, 0.1759, 0.232], ["H", "4e", 0.258, 0.1039, 0.3323], ["H", "4e", 0.4624, 0.1761, 0.6047], ["H", "4e", 0.5154, 0.0351, 0.1912], ["O", "4e", 0.0179, 0.1936, 0.7082], ["O", "4e", 0.3009, 0.0669, 0.8966], ["O", "4e", 0.3307, 0.0281, 0.242], ["Cl", "4e", 0.2948, 0.7274, 0.0132]], "relaxed_in": "r²SCAN+rVV10", "starting_structure": "a measured one from the Crystallography Open Database"}, "values": {"sites": {"C1": {"Vzz_1e21_V_per_m2": 1.58, "asymmetry": 0.19}, "C2": {"Vzz_1e21_V_per_m2": 3.76, "asymmetry": 0.19}, "C3": {"Vzz_1e21_V_per_m2": -3.57, "asymmetry": 0.48}, "C4": {"Vzz_1e21_V_per_m2": 5.04, "asymmetry": 0.25}, "C5": {"Vzz_1e21_V_per_m2": -2.96, "asymmetry": 0.8}, "C6": {"Vzz_1e21_V_per_m2": 1.38, "asymmetry": 0.33}, "C7": {"Vzz_1e21_V_per_m2": 3.67, "asymmetry": 0.2}, "C8": {"Vzz_1e21_V_per_m2": 5.2, "asymmetry": 0.32}, "H1": {"Vzz_1e21_V_per_m2": 2.76, "asymmetry": 0.04, "isotope": "2H", "quadrupole_coupling_size_MHz": 0.191, "highest_NQR_line_MHz": 0.145}, "H2": {"Vzz_1e21_V_per_m2": 2.76, "asymmetry": 0.16, "isotope": "2H", "quadrupole_coupling_size_MHz": 0.191, "highest_NQR_line_MHz": 0.151}, "H3": {"Vzz_1e21_V_per_m2": 2.45, "asymmetry": 0.04, "isotope": "2H", "quadrupole_coupling_size_MHz": 0.169, "highest_NQR_line_MHz": 0.128}, "H4": {"Vzz_1e21_V_per_m2": 2.71, "asymmetry": 0.06, "isotope": "2H", "quadrupole_coupling_size_MHz": 0.187, "highest_NQR_line_MHz": 0.143}, "H5": {"Vzz_1e21_V_per_m2": 2.53, "asymmetry": 0.05, "isotope": "2H", "quadrupole_coupling_size_MHz": 0.175, "highest_NQR_line_MHz": 0.133}, "O1": {"Vzz_1e21_V_per_m2": 13.5, "asymmetry": 0.41, "isotope": "17O", "quadrupole_coupling_size_MHz": 8.34, "highest_NQR_line_MHz": 2.43}, "O2": {"Vzz_1e21_V_per_m2": -18.4, "asymmetry": 0.34, "isotope": "17O", "quadrupole_coupling_size_MHz": 11.4, "highest_NQR_line_MHz": 3.34}, "O3": {"Vzz_1e21_V_per_m2": -15.7, "asymmetry": 0.11, "isotope": "17O", "quadrupole_coupling_size_MHz": 9.7, "highest_NQR_line_MHz": 2.9}, "Cl": {"Vzz_1e21_V_per_m2": 36.5, "asymmetry": 0.11, "Vzz_axis": "towards a neighbouring C", "isotope": "35Cl", "quadrupole_coupling_size_MHz": 72.0, "highest_NQR_line_MHz": 36.1}}}, "ground_state": {"method": "r²SCAN+rVV10", "program": "dft", "energy_above_hull_meV_per_atom": 283, "magnetic_order": "none"}, "notes_on_the_results": {"notes": ["Among the atoms of Cl, Vzz lies along 2 different directions.", "By Löwdin's projections, Cl's p orbital along the axis of Vzz holds 1.25 electrons, and the two across it 1.93 each on average. These counts move charge from anions to cations, so they compare only between sites with like neighbours, and to about 0.03 electron. In our tests such counts followed large changes of a gradient, but not always those of about 10%.", "The remaining notes are on the crystal's structure and ground state.", "Its volume ends 8% smaller than in the measured structure from which it began. The calculation leaves out thermal and zero-point expansion."]}, "run_times": {"this_property": ["r²SCAN+rVV10 single point with electric field gradients (68 atoms, 56 k-points): 33 s on 16 vCPUs (Intel Xeon).", "r²SCAN+rVV10 single point (68 atoms, 56 k-points): 19 s on 16 vCPUs (AMD EPYC).", "Together these used 14 vCPU-minutes."]}}